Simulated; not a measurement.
{"step": "HCO* → CH* + O*", "face": "tetragonal MoSi₂(110)", "about": "Part of a network of reactions for the thermal atomic layer deposition of MoSi2 on itself. The slab was cut from the crystal at rev-vdW-DF2's lattice (a = 3.215, c = 7.867 Å), and is 6.8 Å thick, with its lowest 50% of atoms held and Mo and Si outermost. In rev-vdW-DF2 its surface energy is 8% above that of the lowest face that was tried, (112), at chemical potentials midway between those of the film's equilibria with its two neighbouring solids. In rev-vdW-DF2's tests of this slab with Cl, CO and an adatom, a finer k-mesh than the energies' moved an energy of adsorption by up to 0.005 eV (0.2%), a wider cell (where the site was the same) by 0.007 eV (0.3%), and more held layers by 0.04 eV (2.1%), where the percentages are of those energies' mean size. The film is taken to be this form of the crystal, though it may grow in another, or be amorphous.", "method": "Plane-wave PAW DFT in our DFT code. rev-vdW-DF2 made the structures and vibrations, from starts that learned potentials proposed, and r²SCAN+rVV10, optB88-vdW and RPBE are single points on those structures. optB88-vdW is close kin to rev-vdW-DF2, so their agreement shows little, and RPBE has no dispersion, so it binds large fragments too weakly. A star marks what is adsorbed. Each fragment is alone in its cell on a clean face, where a film that grows is crowded and rough. Energies are electronic, with no zero-point energy unless they say so. The slab is Mo28Si56, with its lowest 42 atoms held, in a cell of 1.25 nm² by 22.5 Å, with a dipole correction. Its k-mesh is 2×2 shifted for structures and 3×3 for energies, which are extrapolated from a Gaussian smearing of 0.2 eV. Each energy had a search for lower electronic states. rev-vdW-DF2's also tested for a magnet, and the other methods have spin only where it found one. Wavenumbers are with the slab held still, so by the reduced mass the stretch of a bond to one of its atoms is too low, by up to about half where that atom is much the lighter. Reactants and products are each at their lowest found, and apart, from runs that aren't among those timed here. Atoms count as bonded within 1.22 times the sum of their covalent radii plus 0.1 Å, and hollows of different stacking aren't told apart.", "search": "The learned potential PET-MAD began 18 scans and 40 guesses with the bonds half made, and refined the lowest, which it also tried at 24 other places. Another learned potential climbed from 32 copies of the lowest tops. DFT tried 1 of the lowest paths, and a lower one may exist. Moves between sites and conformers are taken to be faster than the step. One calculator jumped between all these structures, which is the likely cause of any warning on its trajectory's energy.", "known_errors": ["Against 15 barriers of small molecules on Ru, Rh, Ir and NiAl, derived from measurements (three are those of functionals that match molecular beams, one of them RPBE), the mean absolute error was 0.41 eV (46% of the mean size) in rev-vdW-DF2, 0.50 (55%) in r²SCAN+rVV10, 0.35 (39%) in optB88-vdW and 0.16 (18%) in RPBE. On average rev-vdW-DF2 put the 7 from the gas 0.56 eV (77%) too low, the 5 splittings on the surface 0.29 eV (31%) too low and the 3 recombinations 0.28 eV (22%) too high. In rev-vdW-DF2, 29 differences between them of over 0.2 eV (0.87 on average) were 58% off, and 86% had the right sign. So rev-vdW-DF2 missed our pass mark (0.2 eV and 25%, with differences under 50% off and 85% right in sign). RPBE met it. Trends between faces are barely tested. No measured case had a halogen, a precursor or a large ligand, or was on Mo or a silicide.", "A random 162 steps were searched again on PET-MAD alone, about three times as hard and from another seed. In rev-vdW-DF2 its top was over 0.1 eV lower (about 14% of a typical barrier) in 24, and that much higher in 11. Only 10 of the lower ones were converged saddles that lead to the products, and those were at most 0.5 eV lower.", "As a test of the program alone, VASP made r²SCAN+rVV10 single points on the same structures for 1099 steps of smaller fragments without spin. Its barriers differed from our DFT code's by a mean 0.004 eV (0.6% of their mean size), and by at most 0.03."], "outcome": "The top is a saddle that was converged on DFT's forces, with a negative curvature along its mode. DFT relaxations from its two sides gave the structures before and after it. Those could stop at 0.05 eV/Å, so either may be a shelf and no true minimum.", "top_above_the_reactants_eV": {"rev-vdW-DF2": 0.46, "r²SCAN+rVV10": 0.5, "optB88-vdW": 0.42, "RPBE": 0.48, "range": "0.08 eV, 17% of their mean size (0.08 eV without RPBE)"}, "reaction_energy_eV": {"rev-vdW-DF2": -1.37, "r²SCAN+rVV10": -1.55, "optB88-vdW": -1.41, "RPBE": -1.32, "range": "0.23 eV, 16% of their mean size (0.18 eV without RPBE)", "signs": "agree"}, "rates": {"about": "By transition-state theory, at kT/h over the highest in free energy of the top and the two sides, with no tunnelling, diffusion or count of equivalent paths. Where two fragments meet, a constant is per site, and is to be multiplied by both coverages. The adsorbate's atoms vibrate harmonically on a rigid slab, with imaginary modes and those under 50 cm⁻¹ raised to that, which understates the entropy of what is loosely bound.", "°C": [200, 300, 400], "forward": {"rev-vdW-DF2_zero_point_change_to_the_top_eV": -0.07, "rev-vdW-DF2_prefactor_over_the_top_at_300_°C_per_s": "1.1e+13", "log10_rate_constant_per_s": {"rev-vdW-DF2": [8.9, 9.6, 10.2], "r²SCAN+rVV10": [8.5, 9.3, 9.9], "optB88-vdW": [9.3, 10.0, 10.5], "RPBE": [8.7, 9.5, 10.1], "range": [0.8, 0.7, 0.6], "range_without_RPBE": [0.8, 0.7, 0.6]}}, "backward": {"rev-vdW-DF2_zero_point_change_to_the_top_eV": -0.02, "rev-vdW-DF2_prefactor_over_the_top_at_300_°C_per_s": "5.9e+12", "log10_rate_constant_per_s": {"rev-vdW-DF2": [-6.5, -3.1, -0.7], "r²SCAN+rVV10": [-8.9, -5.1, -2.4], "optB88-vdW": [-6.5, -3.1, -0.8], "RPBE": [-6.1, -2.8, -0.5], "range": [2.8, 2.3, 1.9], "range_without_RPBE": [2.4, 2.0, 1.7]}}}, "in_rev-vdW-DF2": {"apart": {"HCO*": "C to 1 Mo and 1 Si; O to 1 Mo and 1 Si", "CH*": "C to 2 Mo and 2 Si", "O*": "O to 1 Mo and 2 Si"}, "along_the_path": {"before": {"eV_against_the_top_on_the_structures_mesh": -0.33, "parting_C1–O3_Å": 1.5, "bonded": "C to 1 Mo and 2 Si; O to 1 Mo and 1 Si"}, "top": {"eV_against_the_top_on_the_structures_mesh": 0.0, "parting_C1–O3_Å": 1.97, "bonded": "C to 1 Mo and 2 Si; O to 1 Mo and 1 Si"}, "after": {"eV_against_the_top_on_the_structures_mesh": -1.57, "parting_C1–O3_Å": 2.87, "bonded": "C to 2 Mo and 2 Si; O to 1 Mo and 2 Si"}}, "at_the_top": {"bonds_to_the_slab_Å": {"C1–Si(s)": [1.86, 2.38], "C1–Mo(s)": [2.09], "O3–Si(s)": [1.7], "O3–Mo(s)": [2.18]}, "own_bonds_Å": {"C1–H2": 1.1}, "bader_charge_e": -2.17, "bader_charges_e": {"C1": -0.99, "H2": 0.09, "O3": -1.26}, "work_function_eV": {"clean": 4.45, "with_it": 4.52}, "d_band_centre_of_the_bonded_atoms_when_clean_eV": -0.11, "largest_move_of_a_slab_atom_Å": 0.25, "wavenumbers_cm-1": "347i 250 331 469 590 601 718 843 3031", "structure_Å": "C1 0.00 0.00 1.30; H2 -0.20 0.06 2.37; O3 0.88 -1.76 1.36; Si(s) 1.78 -1.04 0.11; Si(s) -1.13 -0.73 0.00; Mo(s) 0.81 1.38 -0.05; Mo(s) -0.05 -3.14 -0.05"}}, "run_times": ["a search for a fragment's poses with the learned potential PET-MAD (87 atoms): 192 s on 16 vCPUs (Intel Xeon).", "a search for a step's saddles with the learned potential PET-MAD (87 atoms): 1,179 s on 16 vCPUs (AMD EPYC).", "rev-vdW-DF2 search for a saddle and its ends in our DFT code, with the learned potential PET-MAD choosing the steps (87 atoms): 488 s on 16 vCPUs (AMD EPYC).", "rev-vdW-DF2 relaxation of a slab in our DFT code (84 atoms): 23 s on 16 vCPUs (AMD EPYC).", "rev-vdW-DF2 single point on a slab in our DFT code, with a search for lower electronic states, 3 runs (84 to 87 atoms): 35 to 442 s each on 16 vCPUs (AMD EPYC, Intel Xeon).", "r²SCAN+rVV10 single point on a slab in our DFT code, with a search for lower electronic states, 2 runs (84 to 87 atoms): 226 to 251 s each on 16 vCPUs (Intel Xeon).", "optB88-vdW single point on a slab in our DFT code, with a search for lower electronic states, 2 runs (84 to 87 atoms): 44 to 63 s each on 16 vCPUs (AMD EPYC, Intel Xeon).", "RPBE single point on a slab in our DFT code, with a search for lower electronic states, 2 runs (84 to 87 atoms): 53 to 101 s each on 16 vCPUs (Intel Xeon).", "searches for saddles and their ends with a learned potential, and not DFT (87 atoms): 13 s on one shared H100.", "rev-vdW-DF2 force constants of an adsorbate by finite differences in our DFT code (87 atoms): 775 s on 16 vCPUs (Intel Xeon)."]}